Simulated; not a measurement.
{"material": "Fd-3m Bi₂Ir₂O₇(100) on Pm-3m Po(100)", "family": "joints between two conductors", "design": {"substrate": "Po", "film": "Bi2Ir2O7", "fit": 1}, "method": "One abrupt interface between two stoichiometric slabs in vacuum, at 0 K, with the film strained to the substrate. Indices are on the axes of each space group's standard setting. Each crystal was relaxed beforehand in r²SCAN+rVV10 in VASP. The learned potential PET-MAD ranked its faces and endings, and with D3 chose the arrangement, and but for magnetic metals and some other magnets set the film's thinning and inner displacements and each slab's far face, which DFT holds as they are. r²SCAN+rVV10 in our DFT code (PAW, 480 eV, dipole correction) relaxed up to 6 Å on each side of the interface, and the same atoms of each slab alone, for up to three pairs of endings. The values are those of the pair with the highest work of separation less the cost of its two cuts, which is the potential's less what the bare slabs gain in DFT.", "check_against_measurements": {"summary": "The works were compared with published values for 30 pairs. The 6 pairs of solid elements, whose values rest on estimated surface energies, were 0.27 J/m² off (root mean square), but the 24 of a metal on a carbide, nitride or boride, mostly measured as liquid drops and then raised by 28% (the median by which the solid metals' calculated surface energies exceed their liquids' measured surface tensions), were 1.3 J/m² too high on average, and their differences hardly beat predicting none (1.15 against 1.26 J/m²). The work functions of 41 faces, nearly all of elements, were 0.31 eV off, and 0.11 eV too low on average. Works between other compounds, and the distance, are unchecked. About a fifth of the library was added after this comparison: most of its magnets, ordered alloys and semimetals, every crystal of over 24 atoms, and those with Pr, Nd or a noble gas.", "properties": {"work of separation": {"bar": "missed, with an error in a change of 1.18 J/m², against a bar of 0.45 and 1.44 for predicting no change", "least_change_taken_as_resolved": "1.45 J/m²"}, "contact potential": {"bar": "missed, with an error in a change of 0.41 eV, against a bar of 0.30 and 0.82 for predicting no change", "least_change_taken_as_resolved": "0.45 eV"}}}, "warnings": ["Nothing tests how far the two crystals would react in time, or whether this interface could be grown. Other faces, endings or oxygen contents can give very different values."], "caution": "Some of these results are doubtful; see the notes after them.", "substrate": {"formula": "Po", "space_group": "Pm-3m", "lattice_lengths_A": [3.315, 3.315, 3.315], "face": "(100)", "cells_in_the_ending": 1, "outer_planes_before_relaxing": "Po, Po at 3.3 Å", "bare_work_function_eV": 4.65}, "film": {"formula": "Bi2Ir2O7", "space_group": "Fd-3m", "lattice_lengths_A": [10.308, 10.308, 10.308], "face": "(100)", "cells_in_the_ending": 1, "outer_planes_before_relaxing": "BiIr, O at 0.8 Å, O₅ at 1.3 Å, O at 1.7 Å (the cut goes through a plane of Bi₂Ir₂, and leaves it partly filled, with BiIr)", "on_the_relaxed_bare_face": "each element's outermost atom lies at a depth of 0.0 Å for Bi, 0.4 Å for Ir and 0.6 Å for O", "note": "The lattice lengths are the unstrained crystal's, and the bare levels the strained film's.", "bare_work_function_eV": 4.39}, "fit": "1 cell of Bi₂Ir₂O₇(100) on 5 of Po(100), with [01-1] along [012], in 54.9 Å² and 75 atoms; the film is strained by +1.7% and +1.7% in the plane and −1.6% along its normal", "values": {"work_of_separation_J_per_m2": 0.98, "shortest_distance_across_A": 2.18, "contact_potential_eV": -0.26}, "standard_errors": {}, "definitions": {"work_of_separation_J_per_m2": "The energy to part the interface into two relaxed slabs, with the film still strained.", "shortest_distance_across_A": "The shortest distance between an atom of the substrate and one of the film.", "contact_potential_eV": "The film's work function less the substrate's, on the bare faces that join."}, "search": ["the learned potential PET-MAD, with D3's dispersion, relaxed 32 placings, and has a work of separation of 1.08 J/m² for this one", "Bi₂Ir₂O₇ ends, before relaxing and in one cell of its face, in BiIr, O at 0.8 Å, O₅ at 1.3 Å, O at 1.7 Å (the cut goes through a plane of Bi₂Ir₂, and leaves it partly filled, with BiIr)"], "other_endings": [], "bonding": "shortest distance across 2.18 Å (O–Po, the film's atom first); contacts within 1.17 times their covalent radii and 0.7 Å of both atoms' shortest: O–Po 3.6 per nm² at 2.18–2.22 Å, Ir–Po 5.5 per nm² at 2.67–2.74 Å", "structure": {"cell_A": [[3.315, 6.63, 0.0], [-6.63, 3.315, 0.0], [0.0, 0.0, 38.4]], "symbols": "Po Po Po Po Po Po Po Po Po Po Po Po Po Po Po Po Po Po Po Po Bi Ir O O O O O O O Bi Bi Ir Ir O O O O O O O Bi Bi Ir Ir O O O O O O O Bi Bi Ir Ir O O O O O O O Bi Bi Ir Ir O O O O O O O Bi Ir", "substrate_atoms": 20, "positions_from_the_learned_potential_A": [[-3.33, 3.28, 6.79], [-3.31, 3.3, 10.22], [-3.41, 3.33, 13.33], [-0.99, 6.68, 16.58], [-3.33, 6.59, 6.79], [-3.31, 6.61, 10.22], [-3.41, 6.65, 13.3], [-5.19, 4.36, 17.26], [-3.33, 9.91, 6.79], [-3.31, 9.93, 10.22], [3.25, 6.63, 13.3], [-3.66, 7.76, 17.16], [-0.01, 3.28, 6.79], [0.0, 3.3, 10.22], [-0.07, 3.31, 13.3], [-1.09, 2.12, 16.31], [-0.01, 6.59, 6.79], [0.0, 6.61, 10.22], [-0.1, 6.64, 13.3], [-0.5, 4.09, 18.79], [-2.19, 6.59, 31.61], [-0.23, 2.21, 31.33], [-1.05, 0.58, 30.97], [-1.3, 8.35, 30.96], [-5.24, 5.08, 30.6], [-0.35, 5.8, 30.55], [-3.91, 7.59, 30.55], [-1.57, 3.23, 30.6], [-2.77, 5.43, 29.89], [-2.85, 9.31, 29.53], [0.39, 7.69, 29.54], [-1.16, 4.54, 29.2], [-4.44, 6.18, 29.2], [0.48, 3.64, 28.46], [2.13, 6.91, 28.17], [-3.49, 7.4, 27.98], [-2.09, 3.32, 27.94], [-4.86, 4.71, 27.93], [-0.75, 6.03, 27.98], [-1.16, 8.64, 27.53], [-0.34, 1.99, 26.84], [1.35, 5.38, 26.72], [-1.98, 7.0, 26.72], [-3.65, 3.65, 26.73], [-2.83, 5.3, 25.93], [0.49, 3.65, 25.47], [-0.49, 6.57, 25.47], [-5.17, 4.03, 25.47], [-2.44, 2.67, 25.47], [-3.21, 7.94, 25.47], [2.15, 6.97, 25.02], [-1.21, 4.49, 24.17], [-4.47, 6.11, 24.18], [-2.8, 9.44, 24.23], [0.47, 7.81, 24.21], [-1.17, 8.63, 23.47], [-2.81, 5.33, 22.74], [-1.82, 2.38, 22.98], [-3.81, 8.22, 23.01], [0.12, 6.26, 22.99], [-5.75, 4.35, 23.02], [0.52, 3.63, 22.54], [-2.14, 6.97, 21.32], [-3.74, 3.74, 21.31], [-0.32, 1.98, 21.77], [1.34, 5.31, 21.78], [2.07, 7.0, 21.09], [-0.82, 8.52, 19.95], [-5.47, 4.98, 20.53], [-0.06, 5.69, 20.34], [-4.15, 7.63, 20.52], [-1.45, 2.84, 20.32], [-2.94, 5.36, 19.91], [0.88, 7.53, 19.3], [-4.72, 6.26, 19.12]], "relaxed_positions_A": [[-3.33, 3.28, 6.79], [-3.31, 3.3, 10.22], [-3.41, 3.31, 13.49], [-0.97, 6.62, 16.58], [-3.33, 6.59, 6.79], [-3.31, 6.61, 10.22], [-3.42, 6.62, 13.44], [-5.32, 4.29, 17.4], [-3.33, 9.91, 6.79], [-3.31, 9.93, 10.22], [3.24, 6.61, 13.38], [-3.67, 7.73, 17.22], [-0.01, 3.28, 6.79], [0.0, 3.3, 10.22], [-0.1, 3.29, 13.39], [-1.14, 2.19, 16.29], [-0.01, 6.59, 6.79], [0.0, 6.61, 10.22], [-0.12, 6.64, 13.41], [-0.5, 4.11, 18.89], [-2.19, 6.59, 31.65], [-0.23, 2.22, 31.37], [-1.04, 0.58, 31.01], [-1.29, 8.36, 31.0], [-5.24, 5.08, 30.64], [-0.34, 5.81, 30.59], [-3.91, 7.6, 30.59], [-1.57, 3.24, 30.64], [-2.76, 5.43, 29.93], [-2.84, 9.32, 29.57], [0.4, 7.7, 29.58], [-1.16, 4.54, 29.24], [-4.44, 6.18, 29.24], [0.49, 3.65, 28.5], [2.13, 6.92, 28.21], [-3.49, 7.41, 28.03], [-2.09, 3.33, 27.98], [-4.85, 4.71, 27.98], [-0.75, 6.03, 28.02], [-1.16, 8.64, 27.57], [-0.34, 2.0, 26.88], [1.36, 5.39, 26.77], [-1.98, 7.0, 26.76], [-3.65, 3.66, 26.77], [-2.82, 5.31, 25.97], [0.49, 3.65, 25.51], [-0.49, 6.58, 25.51], [-5.17, 4.04, 25.51], [-2.44, 2.68, 25.51], [-3.21, 7.94, 25.51], [2.15, 6.97, 25.06], [-1.21, 4.49, 24.2], [-4.45, 6.11, 24.24], [-2.8, 9.45, 24.28], [0.47, 7.81, 24.26], [-1.17, 8.63, 23.49], [-2.82, 5.34, 22.79], [-1.83, 2.39, 23.04], [-3.8, 8.23, 23.06], [0.12, 6.27, 23.05], [-5.74, 4.34, 23.06], [0.54, 3.63, 22.6], [-2.14, 7.0, 21.36], [-3.75, 3.74, 21.36], [-0.32, 1.99, 21.85], [1.34, 5.31, 21.85], [2.08, 7.01, 21.14], [-0.8, 8.51, 19.97], [-5.46, 5.01, 20.6], [-0.06, 5.69, 20.4], [-4.13, 7.64, 20.58], [-1.45, 2.87, 20.41], [-2.97, 5.37, 19.93], [0.93, 7.54, 19.35], [-4.74, 6.28, 19.19]], "largest_force_eV_per_A": 0.063}, "notes_on_the_results": {"warnings": ["The joined cell has rearranged, moving an atom of Po in Po by 3.5 Å, and another search could end elsewhere.", "In the joined cell, through much of the slab of Po, some distances between neighbours have changed by about 0.5 Å beyond any strain, so it may no longer have the structure that is named."]}, "run_times": ["structure search with the learned potential PET-MAD and D3 (75 atoms): 212 s on 16 vCPUs (Intel Xeon).", "r²SCAN+rVV10 relaxation of a slab in our DFT code, 2 runs (20 to 75 atoms): 210 to 969 s each on 16 vCPUs (Intel Xeon).", "r²SCAN+rVV10 single point of a slab in our DFT code, 2 runs (20 to 75 atoms): 54 to 943 s each on 16 vCPUs (Intel Xeon).", "r²SCAN+rVV10 relaxation of a slab in our DFT code (55 atoms): 136 s on 16 vCPUs (Intel Xeon).", "r²SCAN+rVV10 single point of a slab in our DFT code (55 atoms): 67 s on 16 vCPUs (Intel Xeon)."]}